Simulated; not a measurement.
{"formula": "CsHoZnTe3", "space_group": "Cmcm", "property": "point defect", "of": {"defect": "Mn on Zn's site"}, "method": {"name": "HSE06 supercell at one k-point, with the atoms held where r²SCAN+rVV10 left them after a search in PBEsol, and corrected for its size", "program": "VASP 6.6.1, with our DFT code for the band gap and the permittivities, and pydefect 0.10.1 for the correction", "known_error": "Twelve levels of V to Ni in five semiconductors, none an oxide or halide, lay 0.2 eV too near the valence band on average and up to 0.75."}, "notes": ["Charges from +3 to −3 were calculated, in a supercell of 48 atoms whose images lie 10.6 Å apart. There, at one mean-value k-point, away from Γ, VASP relaxed 40 defect structures with PBEsol, and then, with r²SCAN+rVV10, the best at each charge that the defect held. A relaxation stops, often at its first step in the second functional, once it is predicted to gain under 4 meV more in the first or 8 meV in the second, and that gain is counted. One that runs out of steps may have up to 50 meV left. The size correction (after Kumagai and Oba) uses a static permittivity of 7.1 to 13.7 by axis.", "Where Mn has a partly filled d or f shell, its levels are less sure, since its structures and spins come from semilocal functionals, and a hybrid too can misplace such a shell.", "Only the nearest neighbours are listed, so longer bonds may be left out.", "The remaining notes are on the crystal's structure and ground state.", "Ho is calculated as trivalent, with its 4f electrons held in the core, so their moment and levels are left out. Its PAW file is pslibrary's, regenerated with an added f projector that was set by agreement with VASP.", "The gap in r²SCAN+rVV10 is typically 20 to 30% too narrow, by our tests.", "With spin–orbit coupling a gap in r²SCAN+rVV10 is usually too narrow, so it needn't be nearer the real one than the gap without.", "The ground state's values with spin–orbit coupling are our DFT code's without it, plus the changes that VASP finds in r²SCAN, since our DFT code can't add it with our PAW files that hold 4f electrons in the core."], "caution": "The crystal's structure or ground state is in some doubt; see the notes after the results.", "values": {"host_band_gap_eV": 2.07, "stable_charges": [0], "transition_levels": []}, "structure": {"cell": {"a": 4.364, "b": 16.744, "c": 11.568}, "sites": [["Cs", "4c", 0, 0.2554, 0.25], ["Ho", "4a", 0, 0, 0], ["Zn", "4c", 0, 0.5402, 0.25], ["Te", "4c", 0, 0.9419, 0.25], ["Te", "8f", 0, 0.3775, 0.5562]], "relaxed_in": "r²SCAN+rVV10", "starting_structure": "a measured one from the Crystallography Open Database"}, "ground_state": {"method": "r²SCAN+rVV10", "program": "our DFT code", "energy_above_hull_meV_per_atom": 0, "magnetic_order_without_4f_moments": "none"}, "notes_on_the_results": {"notes": ["VASP then ran HSE06 on four of the defect's structures and on the perfect cell, with the atoms held. Those are the states that were stable in r²SCAN or might become so, with any other spin that lay lowest in PBEsol but that neither of the two could hold, and the hybrid hasn't tested any other charge. The valence-band top is the perfect cell's highest level, moved by r²SCAN's step from its k-point to the true top, and the gap of 2.1 eV is HSE06's by our DFT code. These values leave out spin–orbit coupling, which narrows the ground state's gap by 0.23 eV. The 4f electrons of Ho are held in the core, so any band edge, level or trapping that they would bring is left out.", "The defect is neutral at every Fermi level, with no level found in the gap. No positive state was found to be stable in the gap. No negative state was found to be stable in the gap (though the crossing (0/−1) lies only 0.14 eV inside the conduction band).", "Counting from the valence-band top, the study from r²SCAN+rVV10's energies, in the same gap, has (0/−1) at 1.98 eV.", "At a charge of 0, with five unpaired electrons and 98% of the atoms' spin on one Mn, it has 4 Te at 2.70 to 2.77 Å, where Zn had 4 Te at 2.63 to 2.73 Å.", "In HSE06 some of the charge is in a band at a charge of +2 and +1, so those are left out.", "The remaining notes are on the crystal's structure and ground state.", "The ground state's band edges weren't searched for again with spin–orbit coupling, so its gap with that may be too wide."]}, "run_times": {"this_property": ["Our DFT code, r²SCAN single point, 2 runs (12 atoms): 16 s (24 k-points) and 21 s (120 k-points) on 4 vCPUs (AMD EPYC).", "Our DFT code, r²SCAN single point with band energies (12 atoms, 24 k-points, bands at 49 k-points): 11 s on 16 vCPUs (Intel Xeon).", "Our DFT code, r²SCAN single point with band energies (12 atoms, 24 k-points, bands at 8 k-points): 17 s on 4 vCPUs (AMD EPYC).", "Our DFT code, HSE06 single point with band energies (12 atoms, 24 k-points, bands at 1 k-point): 3.4 min on 16 vCPUs (AMD EPYC).", "Our DFT code, r²SCAN single point with band energies (12 atoms, 81 k-points, bands at 4 k-points): 23 s on 4 vCPUs (AMD EPYC).", "Our DFT code, r²SCAN DFPT Γ-point phonons, permittivity and Born charges with their ground state (12 atoms, 48 k-points, 768-point k-mesh for the field's response in a reduced basis): 18 min on 16 vCPUs (AMD EPYC).", "pydefect, finite-size charge corrections, 47 runs: 2 to 4 s each on 4 vCPUs, summing to 1.9 min.", "Its runs, timed or not, include those on the perfect crystal, and the semilocal search for the defect's structures."]}}